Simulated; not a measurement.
{"formula": "KAu3S2", "space_group": "P-3m1", "property": "effective masses", "method": {"name": "r²SCAN+rVV10 without spin–orbit coupling or phonons, as the bare bands' conductivity masses, averaged over each edge's carriers at 300 K", "program": "The DFT code and BoltzTraP2 26.3.1", "known_error": "In our tests against HSE06 with spin–orbit coupling, r²SCAN's mean masses were 8% off for the electrons of 12 semiconductors and 13% off for the holes of nine, which were mostly too light."}, "notes": ["A carrier's mass is the harmonic mean over directions.", "The distance to the next band is the least at one k-point, among the states within 0.1 eV of the edge.", "Spin–orbit coupling on its heavy atoms can change the masses markedly.", "Spin–orbit coupling splits a degenerate valence top, and can make the holes' density-of-states mass lighter.", "Coordinates of k are in the reciprocal axes of the conventional cell.", "The remaining notes are on the crystal's structure and ground state.", "The gap in r²SCAN+rVV10 is typically 20 to 30% too narrow, by our tests.", "With spin–orbit coupling a gap in r²SCAN+rVV10 is usually too narrow, so it needn't be nearer the real one than the gap without."], "caution": "Some of these results are doubtful; see the notes after them.", "structure": {"cell": {"a": 5.961, "c": 4.959}, "sites": [["K", "1a", 0, 0, 0], ["Au", "3f", 0.5, 0, 0.5], ["S", "2d", "1/3", "2/3", 0.1791]], "relaxed_in": "r²SCAN+rVV10", "starting_structure": "a calculated one, made by putting other elements into a structure from the Materials Project or the Crystallography Open Database and relaxing it with the learned potential PET-OMat"}, "values": {"electron_mass_mₑ": 0.43, "electron_masses_by_direction_mₑ": {"in the ab plane": 0.33, "along c": 1.1}, "electron_density_of_states_mass_mₑ": 0.71, "effective_density_of_conduction_states_at_300_K_per_cm3": 1.5e+19, "conduction_bottom_at": "near k = (0, 0, 0.09)", "distance_to_the_next_conduction_band_eV": 1.05, "hole_mass_mₑ": 0.46, "hole_masses_by_direction_mₑ": {"in the ab plane": 0.36, "along c": 1.0}, "hole_density_of_states_mass_mₑ": 0.93, "effective_density_of_valence_states_at_300_K_per_cm3": 2.2e+19, "valence_top_at": "A", "distance_to_the_next_valence_band_eV": 0.0}, "ground_state": {"method": "r²SCAN+rVV10", "program": "dft", "energy_above_hull_meV_per_atom": 31, "magnetic_order": "none"}, "notes_on_the_results": {"notes": ["Two bands meet at the valence top, to within 5 meV.", "HSE06 puts the conduction bottom at Γ, so the electrons' masses may differ from these.", "The remaining notes are on the crystal's structure and ground state.", "The crystal lies 31 meV per atom above another structure of this formula, one from our own calculations in space group P2_1/m."]}, "run_times": {"this_property": ["r²SCAN+rVV10 single point with band energies, 3 runs (6 atoms, 80 k-points): from 5 s (bands at 1 k-point) to 17 s (bands at 81 k-points) on 4 vCPUs (Intel Xeon), summing to 37 s.", "r²SCAN+rVV10 single point with band energies, 4 runs (6 atoms, 80 k-points): from 4 s (bands at 247 k-points) to 6 s (bands at 320 k-points) on 16 vCPUs (AMD EPYC), summing to 20 s.", "BoltzTraP2, band interpolation and Boltzmann transport (6 atoms, 3 bands, 578 irreducible k-points): 36 s on 4 vCPUs (Intel Xeon).", "Together these used 10 vCPU-minutes."]}}